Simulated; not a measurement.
{"series": "recombinative desorption, as the site changes (reaction: Cl* + H* → HCl(g); crystal: InAs; face: (110); cover of the other sites: none)", "what_changes": "the site", "about": "These values are gathered from the members' own records, and the series may have further members that aren't given here. A pair of members is compared in the methods that have both. The methods disagree on it if two put it in opposite orders, each by more than any stated margin, and it's otherwise too close to tell if one is within that margin. Signs are counted likewise. A percentage is null where the mean size is within the margin. Agreement between methods doesn't show that they're right.", "quantities": [{"quantity": "the barrier from the lowest earlier minimum on the surface to the saddle, in eV", "methods_and_checks": ["Plane-wave PAW DFT on slabs in the DFT code, with no zero-point terms. A learned potential proposed the structures, r²SCAN+rVV10 converged them, and any other method is a single point on those. This sort of step missed our check against measurements. Against 6 measured barriers to the desorption of H₂ from Si, Ge and diamond, and of HCl and HBr from Ge, with zero-point terms added and the lowest of our mechanisms for each, r²SCAN+rVV10 was off by 0.33 eV on average (15% of their mean size), and too high in 4. On the same structures the error was 0.34 eV (15%) in HSE06-D3(BJ), 0.43 eV (19%) in rev-vdW-DF2, 0.49 eV (21%) in RPBE. Of 8 differences over 0.3 eV between those cases, r²SCAN+rVV10 had the right sign in 8, and was off by 0.63 eV (39%) on average. Most of the references rest on desorption peaks with an assumed prefactor, and are uncertain by about 15%. The largest misses, on diamond, are each for one mechanism. RPBE has no dispersion term, so can put a state that dispersion binds, as it does a large adsorbed molecule, far too high. The methods' agreement is therefore also counted without it."], "members": [{"member": "at two bonded surface atoms (In–Cl and As–H)", "r²SCAN+rVV10": 1.21, "HSE06-D3(BJ)": 1.29, "rev-vdW-DF2": 1.15, "RPBE": 1.14, "ωB97M-V": 1.52}, {"member": "at two top atoms that face each other across a trough (In–Cl and As–H)", "r²SCAN+rVV10": 0.48, "HSE06-D3(BJ)": 0.51, "rev-vdW-DF2": 0.42, "RPBE": 0.43, "ωB97M-V": 0.71}], "agreement": {"margin": 0.03, "all methods but RPBE": {"on_each_member's_sign": {"agree": 2, "disagree": 0}, "on_each_pair's_order": {"agree": 1, "disagree": 0}}, "all methods": {"on_each_member's_sign": {"agree": 2, "disagree": 0}, "on_each_pair's_order": {"agree": 1, "disagree": 0}}, "HSE06-D3(BJ) against r²SCAN+rVV10": {"on_each_member's_sign": {"agree": 2, "disagree": 0}, "on_each_pair's_order": {"agree": 1, "disagree": 0}, "mean_difference": 0.055, "mean_absolute_difference_as_percent_of_the_mean_size": 6.5, "mean_absolute_difference_in_changes_between_members_as_percent_of_their_mean_size": 6.8}, "rev-vdW-DF2 against r²SCAN+rVV10": {"on_each_member's_sign": {"agree": 2, "disagree": 0}, "on_each_pair's_order": {"agree": 1, "disagree": 0}, "mean_difference": -0.06, "mean_absolute_difference_as_percent_of_the_mean_size": 7.1, "mean_absolute_difference_in_changes_between_members_as_percent_of_their_mean_size": 0.0}, "ωB97M-V against r²SCAN+rVV10": {"on_each_member's_sign": {"agree": 2, "disagree": 0}, "on_each_pair's_order": {"agree": 1, "disagree": 0}, "mean_difference": 0.27, "mean_absolute_difference_as_percent_of_the_mean_size": 32.0, "mean_absolute_difference_in_changes_between_members_as_percent_of_their_mean_size": 11.0}, "RPBE against r²SCAN+rVV10": {"on_each_member's_sign": {"agree": 2, "disagree": 0}, "on_each_pair's_order": {"agree": 1, "disagree": 0}, "mean_difference": -0.06, "mean_absolute_difference_as_percent_of_the_mean_size": 7.1, "mean_absolute_difference_in_changes_between_members_as_percent_of_their_mean_size": 2.7}}}, {"quantity": "the largest rise on the whole way from the reactants to the products, any desorption included, in eV", "methods_and_checks": ["Plane-wave PAW DFT on slabs in the DFT code, with no zero-point terms. A learned potential proposed the structures, r²SCAN+rVV10 converged them, and any other method is a single point on those. This sort of step missed our check against measurements. Against 6 measured barriers to the desorption of H₂ from Si, Ge and diamond, and of HCl and HBr from Ge, with zero-point terms added and the lowest of our mechanisms for each, r²SCAN+rVV10 was off by 0.33 eV on average (15% of their mean size), and too high in 4. On the same structures the error was 0.34 eV (15%) in HSE06-D3(BJ), 0.43 eV (19%) in rev-vdW-DF2, 0.49 eV (21%) in RPBE. Of 8 differences over 0.3 eV between those cases, r²SCAN+rVV10 had the right sign in 8, and was off by 0.63 eV (39%) on average. Most of the references rest on desorption peaks with an assumed prefactor, and are uncertain by about 15%. The largest misses, on diamond, are each for one mechanism. RPBE has no dispersion term, so can put a state that dispersion binds, as it does a large adsorbed molecule, far too high. The methods' agreement is therefore also counted without it."], "members": [{"member": "at two bonded surface atoms (In–Cl and As–H)", "r²SCAN+rVV10": 1.21, "HSE06-D3(BJ)": 1.29, "rev-vdW-DF2": 1.15, "RPBE": 1.14, "ωB97M-V": 1.52}, {"member": "at two top atoms that face each other across a trough (In–Cl and As–H)", "r²SCAN+rVV10": 1.05, "HSE06-D3(BJ)": 1.06, "rev-vdW-DF2": 0.89, "RPBE": 0.51, "ωB97M-V": 1.05}], "agreement": {"margin": 0.03, "all methods but RPBE": {"on_each_member's_sign": {"agree": 2, "disagree": 0}, "on_each_pair's_order": {"agree": 1, "disagree": 0}}, "all methods": {"on_each_member's_sign": {"agree": 2, "disagree": 0}, "on_each_pair's_order": {"agree": 1, "disagree": 0}}, "HSE06-D3(BJ) against r²SCAN+rVV10": {"on_each_member's_sign": {"agree": 2, "disagree": 0}, "on_each_pair's_order": {"agree": 1, "disagree": 0}, "mean_difference": 0.045, "mean_absolute_difference_as_percent_of_the_mean_size": 4.0, "mean_absolute_difference_in_changes_between_members_as_percent_of_their_mean_size": 43.8}, "rev-vdW-DF2 against r²SCAN+rVV10": {"on_each_member's_sign": {"agree": 2, "disagree": 0}, "on_each_pair's_order": {"agree": 1, "disagree": 0}, "mean_difference": -0.11, "mean_absolute_difference_as_percent_of_the_mean_size": 9.7, "mean_absolute_difference_in_changes_between_members_as_percent_of_their_mean_size": 62.5}, "ωB97M-V against r²SCAN+rVV10": {"on_each_member's_sign": {"agree": 2, "disagree": 0}, "on_each_pair's_order": {"agree": 1, "disagree": 0}, "mean_difference": 0.155, "mean_absolute_difference_as_percent_of_the_mean_size": 13.7, "mean_absolute_difference_in_changes_between_members_as_percent_of_their_mean_size": 193.8}, "RPBE against r²SCAN+rVV10": {"on_each_member's_sign": {"agree": 2, "disagree": 0}, "on_each_pair's_order": {"agree": 1, "disagree": 0}, "mean_difference": -0.305, "mean_absolute_difference_as_percent_of_the_mean_size": 27.0, "mean_absolute_difference_in_changes_between_members_as_percent_of_their_mean_size": 293.8}}}, {"quantity": "the reaction energy, in eV", "methods_and_checks": ["Plane-wave PAW DFT on slabs in the DFT code, with no zero-point terms. A learned potential proposed the structures, r²SCAN+rVV10 converged them, and any other method is a single point on those. This sort of step missed our check against measurements. Against 6 measured barriers to the desorption of H₂ from Si, Ge and diamond, and of HCl and HBr from Ge, with zero-point terms added and the lowest of our mechanisms for each, r²SCAN+rVV10 was off by 0.33 eV on average (15% of their mean size), and too high in 4. On the same structures the error was 0.34 eV (15%) in HSE06-D3(BJ), 0.43 eV (19%) in rev-vdW-DF2, 0.49 eV (21%) in RPBE. Of 8 differences over 0.3 eV between those cases, r²SCAN+rVV10 had the right sign in 8, and was off by 0.63 eV (39%) on average. Most of the references rest on desorption peaks with an assumed prefactor, and are uncertain by about 15%. The largest misses, on diamond, are each for one mechanism. RPBE has no dispersion term, so can put a state that dispersion binds, as it does a large adsorbed molecule, far too high. The methods' agreement is therefore also counted without it."], "members": [{"member": "at two bonded surface atoms (In–Cl and As–H)", "r²SCAN+rVV10": 1.22, "HSE06-D3(BJ)": 1.25, "rev-vdW-DF2": 1.03, "RPBE": 0.68, "ωB97M-V": 1.26}, {"member": "at two top atoms that face each other across a trough (In–Cl and As–H)", "r²SCAN+rVV10": 1.05, "HSE06-D3(BJ)": 1.06, "rev-vdW-DF2": 0.89, "RPBE": 0.51, "ωB97M-V": 1.05}], "agreement": {"margin": 0.03, "all methods but RPBE": {"on_each_member's_sign": {"agree": 2, "disagree": 0}, "on_each_pair's_order": {"agree": 1, "disagree": 0}}, "all methods": {"on_each_member's_sign": {"agree": 2, "disagree": 0}, "on_each_pair's_order": {"agree": 1, "disagree": 0}}, "HSE06-D3(BJ) against r²SCAN+rVV10": {"on_each_member's_sign": {"agree": 2, "disagree": 0}, "on_each_pair's_order": {"agree": 1, "disagree": 0}, "mean_difference": 0.02, "mean_absolute_difference_as_percent_of_the_mean_size": 1.8, "mean_absolute_difference_in_changes_between_members_as_percent_of_their_mean_size": 11.8}, "rev-vdW-DF2 against r²SCAN+rVV10": {"on_each_member's_sign": {"agree": 2, "disagree": 0}, "on_each_pair's_order": {"agree": 1, "disagree": 0}, "mean_difference": -0.175, "mean_absolute_difference_as_percent_of_the_mean_size": 15.4, "mean_absolute_difference_in_changes_between_members_as_percent_of_their_mean_size": 17.6}, "ωB97M-V against r²SCAN+rVV10": {"on_each_member's_sign": {"agree": 2, "disagree": 0}, "on_each_pair's_order": {"agree": 1, "disagree": 0}, "mean_difference": 0.02, "mean_absolute_difference_as_percent_of_the_mean_size": 1.8, "mean_absolute_difference_in_changes_between_members_as_percent_of_their_mean_size": 23.5}, "RPBE against r²SCAN+rVV10": {"on_each_member's_sign": {"agree": 2, "disagree": 0}, "on_each_pair's_order": {"agree": 1, "disagree": 0}, "mean_difference": -0.54, "mean_absolute_difference_as_percent_of_the_mean_size": 47.6, "mean_absolute_difference_in_changes_between_members_as_percent_of_their_mean_size": 0.0}}}]}